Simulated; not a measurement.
{"formula": "Li4Ga3Si3O12Cl", "space_group": "P-43n", "property": "relaxed structure and formation energy", "method": {"name": "r²SCAN", "program": "dft", "known_error": "On oxides and halides in our tests, it missed measured formation enthalpies by 0.07 eV per atom and volumes by 1% on average. Its competing phases and elements may have used any of our builds. Put on one zero, their energies agreed within 0.13 meV per atom in nine of ten, but about one magnetic run in fifty ended in another state."}, "notes": ["A learned potential took the relaxation's first steps, and DFT finished it. No distortion of lower symmetry was looked for, except any that an order of spins or orbitals brings, so the crystal may be unstable against one.", "The hull is built from a list of measured and predicted phases of these elements, in the same method. Most of those were relaxed by a learned potential and then loosely by DFT, which in a few left the potential's cell as it was.", "Our list of phases has no other structure of this formula, so none was compared.", "The gap in r²SCAN is typically 20 to 30% too narrow, by our tests."], "structure": {"cell": {"a": 8.495}, "sites": [["Li", "8e", 0.171, 0.171, 0.171], ["Ga", "6c", 0.25, 0.5, 0], ["Si", "6d", 0.25, 0, 0.5], ["O", "24i", 0.0998, 0.3739, 0.6453], ["Cl", "2a", 0, 0, 0]], "relaxed_in": "r²SCAN", "before_relaxation": {"source": "a calculated one from the Materials Project", "space_group": "P-43n", "cell": {"a": 8.615}, "sites": [["Li", "8e", 0.1718, 0.1718, 0.1718], ["Ga", "6c", 0.25, 0.5, 0], ["Si", "6d", 0.25, 0, 0.5], ["O", "24i", 0.0984, 0.3734, 0.6459], ["Cl", "2a", 0, 0, 0]]}}, "values": {"formation_energy_eV_per_atom": -2.546, "energy_above_hull_meV_per_atom": 5, "cohesive_energy_eV_per_atom": 5.34, "band_gap_eV": 5.25, "gap_is_direct": true, "least_direct_gap_eV": 5.25, "density_g_per_cm3": 2.97, "volume_Å3_per_atom": 13.33, "magnetic_order": "none", "dimensions_of_bonding": 3, "is_polar": false, "nearest_neighbours_Å": {"Si–O": 1.63, "Ga–O": 1.83, "Li–O": 2.0, "Li–Cl": 2.52}, "neighbours": {"Li": "3 O at 2.00 Å and 1 Cl at 2.52 Å [LiO₃Cl tetrahedron, angles 106 to 113°]", "Ga": "4 O at 1.83 Å [GaO₄ tetrahedron]", "Si": "4 O at 1.63 Å [SiO₄ tetrahedron, angles 107 to 114°]", "O": "1 Si at 1.63 Å, 1 Ga at 1.83 Å and 1 Li at 2.00 Å", "Cl": "4 Li at 2.52 Å"}, "shortest_distances_of_other_pairs_Å": {"Ga–Si": 3.0, "Li–Ga": 3.22, "Li–Si": 3.22}, "lowest_mixture_of_other_formulas": [{"formula": "LiGaSiO4", "space_group": "R3", "share_of_atoms": 0.913, "formation_energy_eV_per_atom": -2.597, "structure_is_from": "the Materials Project"}, {"formula": "LiCl", "space_group": "Fm-3m", "share_of_atoms": 0.087, "formation_energy_eV_per_atom": -2.071, "structure_is_from": "the Materials Project"}], "energy_above_that_mixture_meV_per_atom": 5}, "notes_on_the_results": {"notes": ["Through its 3 O and 1 Cl, Li shares corners with 3 Li (Li–Cl–Li 109°), 3 Ga and 3 Si. Through its 4 O, Ga shares corners with 4 Li and 4 Si. Through its 4 O, Si shares corners with 4 Li and 4 Ga.", "The formation energy is relative to bcc Li, α-Ga, diamond Si, O₂ molecules and Cl₂ molecules.", "The relaxed crystal is itself among the listed phases, one from the Materials Project, and the Materials Project or the COD lists a sample in its space group.", "No moments survive from a start with parallel spins.", "The band gap is direct, at Γ."]}, "run_times": {"relaxation_and_ground_state": ["The learned potential PET-MAD, first guess at the structure, which DFT may not use (46 atoms): 15 s on 4 vCPUs (Intel Xeon).", "r²SCAN single point (46 atoms, 3×3×3 k-mesh, spin-polarised): 16 s on 16 vCPUs (AMD EPYC).", "r²SCAN single point (46 atoms, 54 k-points): 39 s on 4 vCPUs (AMD EPYC).", "r²SCAN relaxation (46 atoms, 3×3×3 k-mesh, 4 steps): 13 s on 16 vCPUs (AMD EPYC).", "r²SCAN single point with band energies (46 atoms, 3×3×3 k-mesh, bands at 26 k-points): 22 s on 16 vCPUs (AMD EPYC).", "r²SCAN single point with band energies (46 atoms, 3×3×3 k-mesh, bands at 3 k-points): 28 s on 4 vCPUs (AMD EPYC).", "Together these used 19 vCPU-minutes."]}}